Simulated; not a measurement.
{"material": "amorphous Sb₃₁Ge₂₈Te₂₆Se₁₅", "family": "selector and phase-change alloys", "design": {"base": "Sb", "second": "Ge", "second_percent": 28, "third": "Te", "third_percent": 26, "fourth": "Se", "fourth_percent": 15}, "nominal_atomic_percent": {"Ge": 28.0, "Sb": 31.0, "Se": 15.0, "Te": 26.0}, "method": "One cell of this glass, which learned potentials quenched from the melt and DFT then relaxed. One cell's values scatter about the glass's. The melts were cooled under a load, which was chosen to bring six trial glasses near their measured densities. So fast a quench leaves more disorder than a real glass has, and the composition may really crystallise or unmix. The cells were relaxed in r²SCAN+rVV10 at one k-point, without spin, first by VASP and then more tightly by our DFT code, which moved this cell's atoms by up to 0.34 Å. The density, the neighbours, the spectrum and HSE06's levels are our DFT code's, of the cells as it left them. The moduli, the formation energy and any dielectric constant are VASP's, of the cells as VASP had left them. A cell counts as relaxed if no force is over 0.15 eV/Å. A learned potential proposes how the ions follow a strain or a field, and directions in which it slides are pinned. That can leave one cell's modulus a fifth too high. The moduli are Voigt's averages, an upper bound. Neighbours are counted within 0.4 Å of the sum of their covalent radii but not across four-membered rings, and their means are over the atoms. The mean bond length averages each kind of bond's median. The formation energy is from the elements' crystals and molecules, whose runs had their own cutoff and k-meshes, with no correction. The electrons' responses are plain r²SCAN's. The spectrum is our DFT code's, of independent electrons on a 2×2×2 mesh, with the empty bands raised by HSE06's shift. Tauc's line is fitted where α is 100,000 to 400,000 per cm. The index is at 1550 nm, from that spectrum alone. The index leaves out the defects' absorption, below the Tauc gap or under 0.25 eV in r²SCAN. A nearly gapless cell's index can be a fifth from the others'. In plain r²SCAN this cell's gap is 0.40 eV at Γ, but 0.01 eV on the spectrum's mesh, so a gap at Γ overstates its band gap.", "check_against_measurements": {"summary": "Against measurements on chalcogenide films and glasses, this method's mean error, and its root-mean-square error in a change, were: density 3% low and 4% (32 cases, and 1 with no value); Young's modulus 14% low and 20% (32 cases); index 7% high and 11% (18 cases); dielectric constant κ 4% high and 24% (8 cases, and 2 with no value); Tauc gap 22% low and 29% (27 cases). Over amorphous materials of all sorts, they were 1% high and 2% for 50 bond lengths, and 1% high and 13% for 53 coordination numbers. Between like materials the Tauc gap did no better than predicting no change. There were too few cases to judge dielectric constant κ. No formation energy or thermal conductivity was compared. The check didn't have our DFT code's relaxation, spectra and levels, so the errors with those are untested.", "properties": {"density": {"bar": "met", "least_change_taken_as_resolved": "10%"}, "Young's modulus": {"bar": "missed, with an error in a change of 20%, against a bar of 13% and 44% for predicting no change", "least_change_taken_as_resolved": "22%"}, "refractive index": {"bar": "missed, with an error in a change of 11%, against a bar of 3.5% and 22% for predicting no change", "least_change_taken_as_resolved": "13%"}, "mean bond length": {"bar": "missed, with an error in a change of 2.7% among films, against a bar of 2% and 22% for predicting no change", "least_change_taken_as_resolved": "4%"}, "mean coordination number": {"bar": "missed, with an error in a change of 13% (15% among films), against a bar of 10% and 69% for predicting no change", "least_change_taken_as_resolved": "17%"}}, "failed": {"Tauc gap, between like materials": "an error in a change of 29%, against a bar of 9% and 24% for predicting no change"}}, "atoms_in_the_cell": {"Ge": 27, "Sb": 30, "Se": 15, "Te": 25}, "density_g_per_cm3": 5.767, "youngs_modulus_gpa": null, "mean_coordination": 2.969, "mean_bond_length_angstrom": 2.727, "formation_energy_ev_per_atom": 0.018, "refractive_index": 5.388, "bulk_modulus_gpa": null, "shear_modulus_gpa": null, "hse06_gap_between_levels_at_gamma_ev": 0.524, "failures": ["It gave no response to a field. As VASP had left it, its gap in r²SCAN is under 0.25 eV, which is too narrow for a finite field."], "structure_from_the_learned_potential": {"cubic_cell_side_angstrom": 14.258, "positions_angstrom": {"Ge": [[9.036, 1.134, 9.158], [2.981, 13.815, 7.02], [3.681, 6.019, 1.798], [7.863, 12.192, 0.031], [9.968, 4.096, 2.557], [13.764, 6.287, 2.239], [1.501, 10.56, 7.719], [11.339, 13.564, 6.8], [6.876, 8.209, 0.376], [5.811, 12.73, 7.616], [0.016, 13.558, 1.025], [2.496, 8.256, 1.265], [8.182, 13.514, 7.756], [3.472, 5.85, 4.329], [10.63, 13.25, 1.445], [3.267, 2.629, 11.995], [12.371, 13.989, 11.075], [13.368, 9.934, 1.224], [6.075, 10.768, 6.076], [5.624, 6.963, 4.947], [8.662, 3.434, 8.358], [5.539, 0.579, 2.101], [6.708, 4.189, 9.699], [10.579, 6.97, 0.111], [4.917, 11.712, 4.037], [2.173, 2.042, 14.217], [5.291, 1.489, 11.057]], "Sb": [[8.104, 2.97, 5.775], [5.219, 12.246, 13.335], [2.91, 2.81, 8.064], [3.216, 5.306, 11.701], [8.725, 0.243, 11.648], [5.265, 4.389, 0.318], [2.792, 13.132, 10.085], [13.322, 10.277, 10.302], [0.637, 10.749, 3.316], [10.781, 7.352, 8.026], [7.857, 5.74, 14.255], [10.046, 11.611, 8.239], [11.135, 4.906, 11.534], [5.724, 13.153, 10.648], [7.957, 7.948, 8.29], [8.963, 10.086, 2.986], [0.668, 5.973, 10.427], [6.408, 3.095, 2.666], [13.916, 8.591, 7.876], [1.315, 6.399, 6.114], [10.036, 6.727, 5.289], [1.717, 9.591, 11.498], [4.27, 5.198, 9.038], [0.438, 4.423, 8.012], [10.779, 3.874, 5.131], [2.135, 12.134, 12.892], [1.201, 2.701, 3.594], [5.467, 8.238, 10.494], [13.273, 13.324, 4.919], [11.088, 4.609, 8.633]], "Se": [[2.508, 11.655, 5.839], [8.712, 2.331, 1.551], [5.609, 1.703, 8.676], [7.56, 5.854, 6.022], [1.367, 8.241, 3.46], [13.617, 4.201, 11.804], [5.793, 0.515, 13.954], [8.459, 5.981, 2.539], [11.011, 11.719, 3.341], [8.662, 9.775, 14.246], [0.039, 1.133, 13.626], [13.919, 5.04, 4.54], [10.363, 12.452, 10.894], [7.043, 2.96, 11.796], [3.321, 10.446, 9.35]], "Te": [[8.592, 9.988, 5.942], [12.388, 11.884, 13.965], [4.763, 8.605, 6.789], [0.334, 8.135, 13.918], [11.658, 8.24, 2.294], [12.729, 9.834, 5.693], [1.57, 4.501, 0.992], [5.138, 14.186, 5.334], [0.671, 1.074, 6.075], [7.725, 6.474, 10.889], [7.235, 12.458, 2.674], [4.779, 8.874, 13.19], [11.039, 1.434, 12.736], [11.689, 1.149, 8.705], [3.771, 3.31, 4.693], [5.863, 8.627, 2.833], [1.542, 1.619, 10.311], [11.552, 7.703, 11.915], [2.82, 0.494, 2.056], [7.489, 10.209, 10.055], [11.894, 4.577, 0.824], [14.206, 12.479, 8.711], [9.159, 0.138, 5.483], [12.464, 0.772, 2.695], [2.928, 10.895, 1.436]]}}, "structure_relaxed_by_dft": {"cubic_cell_side_angstrom": 14.221, "positions_angstrom": {"Ge": [[8.943, 1.067, 9.159], [2.978, 13.596, 6.807], [3.481, 5.959, 1.936], [8.049, 12.125, 14.17], [9.936, 4.065, 2.596], [13.742, 6.366, 2.257], [1.668, 10.373, 7.662], [11.317, 13.399, 6.825], [6.823, 8.201, 0.258], [5.75, 12.411, 7.607], [14.109, 13.59, 1.131], [2.532, 8.348, 1.393], [8.094, 13.365, 7.842], [3.449, 6.014, 4.514], [10.404, 13.235, 1.017], [3.146, 2.569, 11.924], [12.353, 13.951, 11.111], [13.284, 10.072, 1.295], [6.339, 10.568, 5.97], [5.949, 6.718, 4.628], [8.636, 3.391, 8.383], [5.488, 0.622, 2.114], [6.394, 3.769, 9.431], [10.498, 7.064, 14.186], [5.171, 11.51, 3.867], [2.155, 2.063, 14.205], [5.1, 1.231, 11.114]], "Sb": [[8.199, 2.817, 5.822], [5.109, 12.085, 13.395], [2.615, 2.874, 8.018], [3.212, 5.251, 11.665], [8.642, 0.36, 11.686], [5.15, 4.479, 0.401], [2.745, 13.266, 10.056], [13.347, 10.341, 10.341], [0.61, 10.88, 3.447], [10.998, 7.212, 8.226], [7.799, 5.714, 0.052], [9.995, 11.544, 8.411], [11.091, 4.818, 11.575], [6.065, 12.822, 10.731], [8.149, 7.819, 8.217], [8.976, 10.09, 2.863], [0.653, 6.119, 10.581], [6.317, 3.155, 2.713], [13.794, 8.546, 7.934], [1.162, 6.521, 6.067], [10.458, 6.576, 5.424], [1.788, 9.794, 11.52], [4.095, 5.189, 8.945], [0.334, 4.662, 8.095], [10.868, 3.674, 5.118], [2.097, 12.415, 12.724], [1.011, 2.663, 3.607], [5.442, 8.25, 10.255], [13.111, 13.354, 4.741], [11.158, 4.402, 8.677]], "Se": [[2.65, 11.374, 5.71], [8.59, 2.304, 1.662], [5.407, 1.559, 8.66], [8.032, 5.935, 6.313], [1.293, 8.307, 3.519], [13.608, 4.271, 11.883], [5.6, 0.429, 13.898], [8.477, 5.993, 2.576], [10.922, 11.846, 3.048], [8.701, 9.693, 14.141], [14.191, 1.243, 13.749], [13.74, 5.108, 4.515], [10.26, 12.478, 11.033], [6.803, 2.938, 11.716], [3.438, 10.518, 9.335]], "Te": [[8.932, 9.939, 5.858], [12.359, 11.9, 13.8], [5.044, 8.389, 6.604], [0.41, 8.384, 13.919], [11.567, 8.254, 2.194], [12.712, 9.918, 5.747], [1.455, 4.554, 0.918], [5.182, 14.005, 5.279], [0.69, 1.003, 5.987], [7.562, 6.361, 10.678], [7.326, 12.538, 2.584], [4.695, 8.646, 13.009], [11.08, 1.7, 12.529], [11.609, 1.036, 8.715], [3.574, 3.43, 4.756], [5.878, 8.714, 2.687], [1.276, 1.612, 10.328], [11.506, 7.764, 11.701], [2.754, 0.596, 2.117], [7.49, 10.296, 10.252], [11.77, 4.596, 0.83], [0.201, 12.4, 8.609], [9.114, 0.035, 5.515], [12.415, 0.94, 2.68], [2.902, 10.999, 1.619]]}}, "structure_as_vasp_had_left_it": {"cubic_cell_side_angstrom": 14.227, "positions_angstrom": {"Ge": [[8.947, 1.083, 9.171], [2.996, 13.577, 6.833], [3.485, 5.95, 1.961], [8.058, 12.145, 14.171], [9.95, 4.066, 2.599], [13.76, 6.355, 2.259], [1.624, 10.317, 7.645], [11.318, 13.434, 6.825], [6.821, 8.197, 0.231], [5.748, 12.405, 7.608], [14.133, 13.589, 1.135], [2.544, 8.358, 1.423], [8.083, 13.398, 7.829], [3.433, 6.014, 4.548], [10.403, 13.254, 1.049], [3.16, 2.529, 11.931], [12.362, 13.903, 11.143], [13.278, 10.094, 1.337], [6.322, 10.582, 5.942], [5.958, 6.7, 4.607], [8.665, 3.414, 8.4], [5.519, 0.629, 2.122], [6.517, 4.072, 9.519], [10.494, 7.055, 14.193], [5.159, 11.508, 3.823], [2.184, 2.034, 14.222], [5.158, 1.349, 11.024]], "Sb": [[8.177, 2.886, 5.837], [5.117, 12.154, 13.423], [2.739, 2.818, 8.016], [3.239, 5.22, 11.704], [8.663, 0.344, 11.7], [5.145, 4.466, 0.413], [2.786, 13.182, 10.035], [13.324, 10.326, 10.343], [0.598, 10.864, 3.529], [10.946, 7.24, 8.233], [7.801, 5.697, 0.042], [9.983, 11.564, 8.404], [11.127, 4.792, 11.564], [5.926, 12.988, 10.748], [8.083, 7.909, 8.163], [8.984, 10.087, 2.827], [0.67, 6.085, 10.598], [6.341, 3.162, 2.736], [13.729, 8.481, 7.955], [1.126, 6.48, 6.111], [10.461, 6.592, 5.413], [1.758, 9.777, 11.546], [4.045, 5.235, 8.946], [0.352, 4.597, 8.134], [10.881, 3.679, 5.136], [2.079, 12.414, 12.731], [1.016, 2.646, 3.62], [5.402, 8.248, 10.243], [13.117, 13.373, 4.736], [11.217, 4.42, 8.641]], "Se": [[2.658, 11.355, 5.726], [8.603, 2.313, 1.649], [5.371, 1.618, 8.617], [8.038, 5.91, 6.259], [1.289, 8.285, 3.547], [13.638, 4.228, 11.903], [5.644, 0.489, 13.923], [8.483, 5.999, 2.562], [10.922, 11.85, 3.08], [8.703, 9.692, 14.128], [14.222, 1.228, 13.746], [13.752, 5.056, 4.51], [10.239, 12.457, 11.039], [6.84, 2.992, 11.724], [3.401, 10.449, 9.342]], "Te": [[8.923, 9.939, 5.854], [12.347, 11.915, 13.826], [5.039, 8.389, 6.578], [0.403, 8.4, 13.964], [11.564, 8.243, 2.199], [12.695, 9.902, 5.754], [1.467, 4.536, 0.918], [5.175, 13.998, 5.272], [0.691, 1.009, 6.015], [7.597, 6.402, 10.704], [7.33, 12.563, 2.584], [4.684, 8.686, 13.009], [11.096, 1.649, 12.581], [11.619, 1.044, 8.753], [3.598, 3.422, 4.746], [5.891, 8.717, 2.666], [1.338, 1.566, 10.293], [11.508, 7.731, 11.687], [2.778, 0.562, 2.13], [7.453, 10.292, 10.068], [11.77, 4.591, 0.811], [0.159, 12.359, 8.587], [9.118, 0.075, 5.515], [12.426, 0.95, 2.66], [2.893, 11.025, 1.661]]}}, "notes_on_the_results": {"why_null": "Values of youngs_modulus_gpa, bulk_modulus_gpa and shear_modulus_gpa that aren't known to be sound are left out."}, "run_times": ["melt and quench on a learned NEP in LAMMPS, and an anneal on PET-MAD-S 1.6, 6 runs (97 to 103 atoms): 791 to 1,046 s each on 4 vCPUs (AMD EPYC, Intel Xeon).", "r²SCAN+rVV10 relaxation in our DFT code, 6 runs (97 to 103 atoms): 81 to 257 s each on 8 vCPUs (AMD EPYC).", "r²SCAN optical spectrum and HSE06 levels in our DFT code, 6 runs (97 to 103 atoms): 116 to 277 s each on 16 vCPUs (AMD EPYC, Intel Xeon)."]}